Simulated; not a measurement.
{"formula": "BiVO4", "space_group": "I4_1/a", "property": "point defect", "of": {"defect": "V vacancy"}, "method": {"name": "r²SCAN supercell at one k-point, searched from several starting structures in PBEsol, corrected for its size, and set against HSE06's band edges", "program": "VASP 6.6.1, with our DFT code for the band edges and the permittivity, and pydefect 0.10.1 for the correction", "known_error": "This sort of defect wasn't checked systematically, but donors' levels deeper than 0.1 eV were 0.4 eV from measured ones on average, and anion vacancies' 0.6 eV; formation energies were 0.5 eV off for Schottky and Frenkel pairs, nearly all in halides, and a like calculation of neutral oxygen vacancies was 0.8 eV off."}, "notes": ["Charges from +3 to −5 were calculated, in a supercell of 60 atoms whose images lie 10.0 Å apart. There, at one mean-value k-point, away from Γ, VASP relaxed 66 defect structures with PBEsol, and then, with r²SCAN, the best at each charge that the defect held. A relaxation stops, often at its first step in the second functional, once it is predicted to gain under 4 meV more in the first or 8 meV in the second, and that gain is counted. One that runs out of steps may have up to 50 meV left. The size correction (after Kumagai and Oba) uses a static permittivity of 67 to 90 by axis.", "The remaining notes are on the crystal's structure and ground state.", "With spin–orbit coupling a gap in r²SCAN is usually too narrow, so it needn't be nearer the real one than the gap without."], "caution": "Some of these results are doubtful; see the notes after them.", "values": {"host_band_gap_eV": 3.29, "stable_charges": null, "transition_levels": [{"charges": "+3/+2", "above_valence_band_eV": 0.1, "below_conduction_band_eV": 3.19}, {"charges": "+2/-1", "above_valence_band_eV": 1.32, "below_conduction_band_eV": 1.97}, {"charges": "-1/-5", "above_valence_band_eV": null, "below_conduction_band_eV": null}], "formation_energy_with_fermi_level_at_valence_band_top_eV": {"+3": 2.47, "+2": 2.57, "+1": 4.01, "0": 5.26, "-1": 6.53, "-2": 8.33, "-3": null, "-5": null}, "formation_energy_with_fermi_level_in_mid_gap_eV": null, "growth_for_these_energies": {"favours_the_defect": "most", "chemical_potentials_from_elements_at_0_K_eV": {"V": -6.66}, "in_equilibrium_with": ["O₂ gas at 1000 K and 1 bar", "solid Bi₄V₂O₁₁ from the Materials Project"]}, "opposite_growth": {"chemical_potentials_from_elements_at_0_K_eV": {"V": -3.2}, "in_equilibrium_with": ["elemental Bi", "solid V₅O₉"], "adds_to_formation_energy_eV": 3.46}, "unpaired_electrons": {"+3": 0, "+2": 3, "-1": 2, "-5": 0}, "capture_of_a_carrier": {"charge_before": -2, "captures": "hole", "zero_phonon_line_eV": 1.81, "relaxation_energy_eV": null, "mean_phonon_energy_meV": null, "huang_rhys_factor": null, "classical_barrier_to_nonradiative_capture_eV": null, "emission_peak_if_radiative_eV": null, "emission_width_at_300_K_eV": null}}, "structure": {"origin_choice": 2, "cell": {"a": 5.121, "c": 11.621}, "sites": [["Bi", "4a", 0, 0.25, 0.125], ["V", "4b", 0, 0.25, 0.625], ["O", "16f", 0.1391, 0.0011, 0.7037]], "relaxed_in": "r²SCAN", "starting_structure": "a calculated one from the Materials Project"}, "ground_state": {"method": "r²SCAN", "program": "our DFT code", "energy_above_hull_meV_per_atom": 0, "magnetic_order": "none"}, "notes_on_the_results": {"notes": ["Aligned by the mean electrostatic potential, HSE06's valence-band top lies 0.46 eV below r²SCAN's, and its conduction-band bottom 0.42 eV above r²SCAN's, whose gap is 2.41 eV with the supercell's settings. These values leave out spin–orbit coupling, which narrows the ground state's gap by 0.14 eV. Unless it is said below, a deep level stays put while those edges move, so its depth changes by that edge's shift.", "The level (+2/−1) takes more than one electron at once (negative U), and there the charge +1 lies 0.13 eV higher and 0 lies 0.06 eV higher.", "At a charge of −5, its 4 nearest O (at first 1.72 Å away) move about 0.3 Å outwards. At a charge of −1, with two unpaired electrons and 90% of the atoms' spin on two O, one O atom nearby moves 1.3 Å towards the site, and then has 1 O at 1.22 Å. At a charge of +2, with three unpaired electrons and 91% of the atoms' spin on four O, one O atom nearby moves 1.3 Å, and then has 1 O at 1.27 Å, while one other O atom moves 1.3 Å, and 4 atoms have between them formed 2 O–O bonds of 1.27 Å. At a charge of +3, one O atom nearby moves 1.9 Å, into the empty site, and then has 2 O at 1.29 to 1.53 Å, while one other O atom moves 1.8 Å, and 4 atoms have between them formed 3 O–O bonds of 1.29 to 1.53 Å.", "At a charge of −3 it or the atoms near it can rearrange, but the best such structure that was found misses being stable by 0.64 eV where it comes nearest: one O atom nearby moves 1.4 Å, and then has 1 O at 1.46 Å.", "At a charge of −2 the defect can capture a hole from the valence-band top, which frees 1.81 eV. The energy that the atoms then give to phonons is uncertain, since before they move the captured carrier may lie partly in a band, so it isn't given, and nor is what follows from it. Any error in HSE06's gap passes into these energies. This capture is at the level (−1/−2), 1.81 eV above the valence-band top and 1.48 eV below the conduction-band bottom. That isn't among the levels above, since the state at a charge of −2 misses being stable by 0.34 eV where it comes nearest. In that state, with one unpaired electron and 91% of the atoms' spin on two O, one O atom nearby moves 1.2 Å, and then has 1 O at 1.33 Å.", "At a charge of −3 or above, the vacancy's holes can bond the anions around it in many ways. So further starting structures brought those anions together, or moved one towards the empty site. The most promising new structures, if any, were also relaxed in r²SCAN, and count where it finds them clearly lower. A still lower one isn't ruled out. That near the valence-band top, and at so high a charge, (+3/+2) may not lie in the gap at all, given the error of the correction for the cell's size. At a charge of −5 the correction for the cell's size is 0.5 eV. It takes the charge as a point, and hasn't been tested here at so high a charge, so what rests on that state is less sure than usual. Not every starting structure settled in the search for a distortion that traps a hole at a charge of −5, so a lower state at a charge of −4 may have been missed.", "Where this defect's charge is +3, +2, +1 or −3, an atom has left its site, or a carrier lies some way off, so the defect has no clear centre. The size correction's point charge is then put at whichever of several places, among the defect's parts, makes the correction largest. One point charge describes so extended a defect only roughly, so those energies and their levels are less sure.", "These further numbers aren't settled. At a charge of −4 the search for a trapped hole found one that is bound, but without the hole that structure relaxes in PBEsol to 0.15 eV below the counted one at −5.", "A separate search, for the crystal's doping limits, found this defect lower, with a formation energy at the valence-band top of 15.06 eV at a charge of −6. So which charges are stable isn't settled, nor is any level or energy that this undercuts.", "These numbers aren't settled, and are only for information. The charges that came out stable are +3, +2, −1 and −5.", "O₂ is taken as no richer than at 1000 K and 1 bar, and all else is at 0 K. With the Fermi level near enough to the conduction-band bottom its energy is below zero, so it would form until it had pushed the Fermi level back.", "The level (+3/+2) lies inside r²SCAN's own valence band, and would leave the gap if it moved with that edge to HSE06's. Each charge's spin was chosen at a k-point that splits degenerate levels, and in PBEsol unless another came close there, so a higher one may be the true one. Only the nearest neighbours are listed, so longer bonds may be left out. In such a compound of Bi and V, HSE06's gap may be too wide as well as too narrow, and the levels' depths err with it. The edges' error also passes into the formation energies of charged states, and of those with a shallow or localised carrier.", "Separate calculations, on this crystal or similar ones, suggest that, at a charge of −3 or −4, the vacancy may have a lower structure than this search found, in which an atom of another element has left its own site for the empty one. So the values that this is estimated to change most aren't given, and others may be off by some tenths of an eV. The other values and notes are for the structures that were found, which may persist behind a barrier that wasn't calculated.", "At one or more charges, the potentials at the distant atoms, on which the correction for the supercell's size is aligned, disagree among themselves. So that correction is unusually uncertain there, and the values that it's likeliest to spoil aren't given.", "The remaining notes are on the crystal's structure and ground state.", "The crystal's relaxation began in space group C2/c with 12 atoms in the primitive cell, and ended within 0.03 Å of the higher symmetry of space group I4_1/a.", "Without spin–orbit coupling, a wide gap in r²SCAN of an oxide of Bi is typically within about 10% of the measured edge of absorption."]}, "run_times": {"this_property": ["Our DFT code, r²SCAN single point, 2 runs (12 atoms): 6 s (75 k-points) and 16 s (256 k-points) on 4 vCPUs (AMD EPYC).", "Our DFT code, r²SCAN single point with band energies (12 atoms, 75 k-points, bands at 125 k-points): 9 s on 16 vCPUs (AMD EPYC).", "Our DFT code, r²SCAN single point with band energies (12 atoms, 128 k-points, bands at 4 k-points): 12 s on 4 vCPUs (AMD EPYC).", "Our DFT code, HSE06 single point with band energies (12 atoms, 75 k-points, bands at 7 k-points): 92 s on 16 vCPUs (AMD EPYC).", "Our DFT code, r²SCAN DFPT Γ-point phonons, permittivity and Born charges with their ground state (12 atoms, 96 k-points, further k-points of its own for the field's response): 28 s on 16 vCPUs (AMD EPYC).", "Our DFT code, r²SCAN DFPT Γ-point phonons with their ground state (12 atoms, 384 k-points): 54 s on 16 vCPUs (AMD EPYC).", "pydefect, finite-size charge corrections, 79 runs: 2 to 4 s each on 4 vCPUs, summing to 3.4 min.", "Its runs, timed or not, include those on the perfect crystal, and any on an element, but not those behind its hull of competing phases."]}}